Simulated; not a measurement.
{"material": "amorphous SiO₂/largely crystalline HfO₂ with an oxide layer of 50% Ba and 50% Th", "family": "dipole layers between amorphous silica and largely crystalline hafnia", "design": {"dopant": "Ba", "codopant": "Th", "share": 50}, "added_cations_1e14_per_cm2": {"Ba": 3.63, "Th": 3.63}, "method": "Learned potentials made this structure. NEP89 quenched the two films, and PET-MAD relaxed them, and then, with every mass set to 25 u, melted the middle of the stack at 5000 K, held it at 3200 K for 4.5 ps, cooled it to 1400 K in 9 ps and then to 100 K, and relaxed it. r²SCAN at 500 eV (PAW, Γ point, dipole correction) then relaxed it for up to 12 steps, towards 0.12 eV/Å. Atoms tagged 0 stayed where the potentials put them, and those tagged 2 moved as one body. The undoped stacks' and crystalline oxides' values were calculated beforehand in the DFT code, with the same PAW files. A threshold shift is the vacuum step of a blank, which is the same stack with a layer of HfO₂, less this stack's.", "check_against_measurements": "This method missed its check: for six elements, differences between mean shifts were 0.32 V off, where 0.25 was allowed and predicting no change gives 0.44. That supports a large change's direction, and not its size. The other quantities are unchecked. No measured shift was compared for Ba. No measured shift was compared for Th.", "limits": "There is no silicon channel, gate metal or fixed charge, and the layer was put at the interface by hand. The potentials have no explicit long-range electrostatics. PET-MAD's energies favour large dipoles more than r²SCAN's do, so it probably exaggerates differences between layers. The slab's free faces can set its gap. The melt's height is fixed by an assumed volume for each oxide, which the added thickness mostly repeats.", "note": "This is one small glass. Its step scatters from glass to glass by 0.6 to 1.2 V, depending on the layer, so only the mean of many is a prediction. A state's shares are as the DFT code divides it among the atoms, and another division would give other shares.", "zero_of_the_shifts": "The blank only adds HfO₂ to HfO₂, which should shift nothing, yet its vacuum step lies 0.26 ± 0.05 V from that of the stack with no layer, for an unknown cause. So the zero of these shifts is unsure by about that much, and those from the blank were mostly more negative than the measured ones.", "threshold_shift_of_all_cells_V": {"mean": -1.018, "standard_error": 0.074, "cells": 128, "mean_from_the_stack_with_no_layer": -0.753}, "r2SCAN": {"vacuum_step_hafnia_less_silica_eV": -1.086, "slab_gap_eV": 4.033, "highest_filled_state_shares": {"O": 0.93, "Si": 0.03, "Hf": 0.0, "Ba": 0.04, "Th": 0.0}, "lowest_empty_state_shares": {"O": 0.43, "Si": 0.0, "Hf": 0.53, "Ba": 0.0, "Th": 0.03}, "threshold_shift_V": -0.691, "largest_force_left_eV_per_angstrom": 0.112, "dopants": {"Ba": {"effective_coordination_number": 5.55, "oxygen_bond_angstrom": 2.728, "share_of_its_oxygens_on_Si": 0.71, "share_of_its_oxygens_on_Hf": 0.33}, "Th": {"effective_coordination_number": 5.84, "oxygen_bond_angstrom": 2.354, "share_of_its_oxygens_on_Si": 0.57, "share_of_its_oxygens_on_Hf": 0.52}}, "Si_O_Si_bridges": 38, "oxygens_on_one_Si": 20, "O_O_bonds": 0}, "structure_from_the_learned_potentials": {"cell_angstrom": [10.5, 10.5, 30.0], "elements": "O O Si O Si Si Si O O O O Si O O O O O O O Si O Si O Si O Si Si O O Si O Si O O O O O Si O O Si O Si Si O O Si O O O O Si Si O O O Si O Si O O O O O O O O Si O Si Si O O O O O Hf O O Hf Hf Hf O O Hf O O O O O Hf O O Hf Hf Hf Hf O O O O O Hf O Hf O O O Hf O O O O O O O Hf Hf Hf Hf Hf O Hf Hf O O O O O O Hf O O Hf O O O Hf O O Hf O O O O O Ba Ba Ba O Th O O O Th O Th O O O O Ba Th O", "tags": "10101110010010010110101010010010010000111011101000000100111001110110001011212111111121122221121212111121122121122222111111212111111121111221111111111111111111111111", "positions_angstrom": [[3.582, 1.328, 10.002], [4.858, 1.587, 7.605], [4.857, 6.696, 9.519], [4.294, 5.002, 6.683], [0.642, 3.475, 15.159], [4.784, 1.358, 11.189], [5.316, 4.924, 16.92], [9.667, 4.363, 6.088], [8.791, 8.791, 8.231], [4.083, 1.17, 12.639], [9.619, 6.216, 7.751], [8.195, 3.984, 6.708], [4.3, 5.448, 10.413], [8.882, 0.385, 5.136], [7.023, 5.058, 6.352], [4.745, 9.013, 17.232], [2.601, 3.229, 5.872], [9.162, 6.548, 15.071], [8.842, 2.931, 10.779], [2.325, 1.642, 5.972], [3.784, 2.106, 17.38], [7.65, 1.052, 5.982], [8.336, 0.976, 12.349], [9.894, 7.629, 8.487], [6.069, 9.062, 12.897], [5.708, 5.776, 6.94], [1.197, 8.036, 6.212], [1.474, 1.244, 18.419], [0.794, 8.129, 7.809], [0.125, 5.529, 6.657], [5.154, 7.927, 10.544], [8.999, 10.402, 8.237], [2.305, 1.253, 7.576], [3.659, 4.389, 12.71], [0.942, 1.291, 5.23], [7.701, 0.554, 7.534], [5.988, 5.991, 8.528], [3.509, 1.893, 8.482], [3.003, 7.46, 16.064], [7.605, 8.276, 10.917], [4.922, 4.515, 11.672], [0.524, 9.231, 5.359], [6.137, 8.968, 11.293], [9.841, 7.374, 13.849], [9.066, 6.77, 12.52], [8.339, 3.732, 8.305], [2.175, 2.334, 17.467], [3.242, 3.494, 8.492], [4.696, 9.592, 7.048], [5.389, 7.23, 6.278], [7.774, 2.646, 5.929], [4.857, 0.524, 6.347], [4.173, 8.086, 6.956], [8.273, 5.523, 10.388], [3.883, 7.493, 8.45], [3.593, 0.827, 5.363], [9.073, 4.202, 9.703], [9.609, 8.983, 14.004], [8.652, 7.009, 10.97], [1.544, 5.079, 7.317], [6.196, 0.616, 5.449], [5.763, 0.055, 10.829], [5.281, 2.93, 11.119], [9.964, 7.495, 10.107], [0.556, 6.672, 5.591], [9.091, 0.451, 9.748], [1.16, 3.814, 13.692], [10.387, 0.167, 5.716], [2.803, 8.039, 6.095], [2.924, 4.26, 7.087], [9.317, 1.353, 11.098], [10.269, 0.291, 7.327], [5.093, 2.726, 21.434], [8.523, 1.084, 22.062], [6.142, 4.446, 23.04], [7.819, 6.176, 20.346], [1.867, 6.193, 24.017], [5.1, 6.182, 21.572], [7.519, 8.257, 18.236], [0.301, 5.34, 17.809], [5.163, 2.237, 19.214], [1.747, 6.191, 20.422], [1.626, 3.633, 18.277], [8.522, 7.918, 22.046], [9.552, 0.944, 23.795], [7.282, 2.787, 20.242], [2.894, 10.3, 14.846], [6.14, 0.946, 23.047], [8.338, 2.694, 24.141], [3.197, 7.944, 23.978], [7.03, 6.199, 22.422], [4.283, 4.447, 15.738], [0.763, 0.718, 20.852], [1.868, 9.69, 24.02], [4.168, 7.968, 22.145], [7.031, 2.695, 22.422], [1.618, 2.503, 20.216], [8.336, 6.188, 24.137], [2.813, 4.366, 20.497], [7.009, 8.329, 15.66], [4.831, 6.157, 17.818], [2.698, 6.246, 22.229], [9.554, 4.445, 23.782], [10.069, 9.632, 19.256], [7.956, 6.874, 16.643], [3.193, 0.942, 23.968], [0.116, 2.686, 23.078], [7.836, 9.744, 20.495], [7.031, 9.696, 22.425], [8.495, 4.381, 22.077], [10.115, 2.827, 20.294], [8.336, 9.69, 24.148], [0.115, 6.192, 23.081], [0.114, 9.69, 23.09], [6.14, 7.946, 23.049], [0.828, 4.439, 24.854], [4.1, 4.47, 22.142], [4.104, 0.912, 22.134], [3.474, 7.659, 18.054], [8.703, 4.309, 20.018], [6.597, 9.725, 17.227], [8.083, 0.26, 16.169], [9.553, 7.944, 23.79], [8.866, 8.028, 19.918], [3.195, 4.446, 23.966], [0.475, 7.812, 20.651], [6.248, 0.965, 18.246], [3.548, 1.291, 20.096], [2.106, 9.148, 18.286], [9.68, 7.038, 17.81], [4.182, 8.877, 15.106], [2.657, 9.689, 22.089], [0.827, 0.944, 24.864], [9.297, 0.86, 20.108], [3.194, 7.824, 20.226], [1.952, 6.318, 18.428], [0.041, 5.293, 19.895], [1.866, 2.691, 24.015], [0.826, 7.939, 24.862], [5.123, 9.701, 21.541], [1.53, 9.459, 20.134], [3.695, 7.685, 13.585], [5.769, 3.697, 17.952], [2.597, 2.559, 22.161], [8.934, 4.4, 17.958], [9.623, 2.979, 15.37], [1.711, 3.371, 11.127], [8.098, 4.095, 13.215], [1.75, 9.647, 12.537], [9.028, 1.469, 18.255], [7.846, 2.574, 16.867], [0.351, 1.181, 11.546], [6.471, 2.4, 14.884], [0.922, 7.135, 13.646], [2.734, 5.844, 14.326], [5.529, 0.003, 15.301], [4.332, 1.905, 14.885], [0.965, 4.894, 15.943], [1.671, 2.338, 15.882], [6.8, 5.274, 16.276], [6.173, 5.17, 12.351], [0.295, 10.043, 16.755], [7.605, 10.226, 14.038], [0.12, 4.445, 9.655]]}, "structure_after_r2SCAN": {"cell_angstrom": [10.5, 10.5, 30.0], "elements": "O O Si O Si Si Si O O O O Si O O O O O O O Si O Si O Si O Si Si O O Si O Si O O O O O Si O O Si O Si Si O O Si O O O O Si Si O O O Si O Si O O O O O O O O Si O Si Si O O O O O Hf O O Hf Hf Hf O O Hf O O O O O Hf O O Hf Hf Hf Hf O O O O O Hf O Hf O O O Hf O O O O O O O Hf Hf Hf Hf Hf O Hf Hf O O O O O O Hf O O Hf O O O Hf O O Hf O O O O O Ba Ba Ba O Th O O O Th O Th O O O O Ba Th O", "tags": "10101110010010010110101010010010010000111011101000000100111001110110001011212111111121122221121212111121122121122222111111212111111121111221111111111111111111111111", "positions_angstrom": [[3.588, 1.28, 9.974], [4.858, 1.587, 7.605], [4.837, 6.651, 9.507], [4.294, 5.002, 6.683], [0.729, 3.411, 14.95], [4.859, 1.304, 11.083], [5.462, 4.812, 16.694], [9.667, 4.363, 6.088], [8.791, 8.791, 8.231], [4.206, 1.115, 12.542], [9.619, 6.216, 7.751], [8.195, 3.984, 6.708], [4.263, 5.384, 10.363], [8.882, 0.385, 5.136], [7.023, 5.058, 6.352], [4.858, 8.885, 16.995], [2.601, 3.229, 5.872], [9.367, 6.53, 15.039], [8.93, 2.941, 10.756], [2.325, 1.642, 5.972], [3.872, 2.04, 17.192], [7.65, 1.052, 5.982], [8.361, 0.985, 12.283], [9.894, 7.629, 8.487], [6.024, 9.018, 12.838], [5.708, 5.776, 6.94], [1.197, 8.036, 6.212], [1.577, 1.136, 18.157], [0.794, 8.129, 7.809], [0.125, 5.529, 6.657], [5.154, 7.857, 10.536], [8.999, 10.402, 8.237], [2.305, 1.253, 7.576], [3.757, 4.18, 12.629], [0.942, 1.291, 5.23], [7.701, 0.554, 7.534], [5.988, 5.991, 8.528], [3.509, 1.893, 8.482], [3.125, 7.35, 15.835], [7.616, 8.258, 10.894], [4.973, 4.415, 11.559], [0.524, 9.231, 5.359], [6.134, 8.919, 11.237], [9.953, 7.322, 13.75], [9.039, 6.747, 12.502], [8.339, 3.732, 8.305], [2.259, 2.252, 17.23], [3.242, 3.494, 8.492], [4.696, 9.592, 7.048], [5.389, 7.23, 6.278], [7.774, 2.646, 5.929], [4.857, 0.524, 6.347], [4.173, 8.086, 6.956], [8.301, 5.513, 10.35], [3.883, 7.493, 8.45], [3.593, 0.827, 5.363], [9.109, 4.206, 9.676], [9.768, 8.941, 13.87], [8.657, 6.988, 10.946], [1.544, 5.079, 7.317], [6.196, 0.616, 5.449], [5.803, -0.013, 10.713], [5.375, 2.864, 10.953], [9.979, 7.496, 10.106], [0.556, 6.672, 5.591], [9.101, 0.448, 9.735], [1.159, 3.794, 13.472], [10.387, 0.167, 5.716], [2.803, 8.039, 6.095], [2.924, 4.26, 7.087], [9.368, 1.357, 11.067], [10.269, 0.291, 7.327], [5.247, 2.544, 21.2], [8.682, 0.925, 21.832], [6.305, 4.275, 22.801], [7.967, 6.012, 20.14], [2.03, 6.021, 23.778], [5.266, 6.01, 21.334], [7.597, 8.143, 18.07], [0.413, 5.237, 17.607], [5.235, 2.124, 18.983], [1.923, 6.025, 20.179], [1.701, 3.534, 18.047], [8.687, 7.755, 21.818], [9.715, 0.773, 23.556], [7.442, 2.652, 20.016], [2.96, 10.218, 14.675], [6.304, 0.775, 22.809], [8.501, 2.522, 23.903], [3.36, 7.773, 23.74], [7.193, 6.027, 22.183], [4.397, 4.349, 15.539], [0.938, 0.568, 20.626], [2.03, 9.519, 23.782], [4.336, 7.791, 21.91], [7.194, 2.524, 22.184], [1.764, 2.356, 19.988], [8.499, 6.017, 23.898], [3.02, 4.191, 20.218], [7.175, 8.226, 15.494], [5.007, 6.059, 17.586], [2.868, 6.06, 21.993], [9.717, 4.273, 23.543], [10.236, 9.476, 19.058], [8.047, 6.768, 16.529], [3.356, 0.771, 23.729], [0.279, 2.515, 22.84], [7.992, 9.594, 20.275], [7.194, 9.525, 22.186], [8.657, 4.216, 21.853], [10.267, 2.662, 20.084], [8.499, 9.519, 23.909], [0.278, 6.02, 22.842], [0.278, 9.519, 22.851], [6.303, 7.775, 22.81], [0.99, 4.268, 24.616], [4.264, 4.296, 21.906], [4.262, 0.736, 21.896], [3.614, 7.536, 17.824], [8.868, 4.149, 19.806], [6.69, 9.616, 17.048], [8.177, 0.165, 15.993], [9.716, 7.773, 23.552], [9.031, 7.866, 19.687], [3.358, 4.275, 23.728], [0.651, 7.635, 20.438], [6.34, 0.851, 18.06], [3.666, 1.112, 19.87], [2.253, 9.022, 18.076], [9.76, 6.928, 17.752], [4.266, 8.818, 14.87], [2.819, 9.512, 21.859], [0.99, 0.773, 24.625], [9.461, 0.701, 19.886], [3.372, 7.654, 19.99], [2.08, 6.202, 18.182], [0.216, 5.117, 19.697], [2.029, 2.52, 23.776], [0.989, 7.767, 24.623], [5.283, 9.527, 21.304], [1.684, 9.297, 19.929], [3.705, 7.638, 13.355], [5.9, 3.578, 17.717], [2.759, 2.414, 21.928], [9.049, 4.299, 17.747], [9.729, 2.886, 15.196], [1.72, 3.338, 11.025], [8.124, 4.069, 13.167], [1.783, 9.549, 12.371], [9.176, 1.313, 18.047], [7.968, 2.458, 16.692], [0.401, 1.151, 11.488], [6.609, 2.325, 14.729], [0.996, 7.02, 13.427], [2.82, 5.774, 14.141], [5.627, -0.075, 15.15], [4.454, 1.868, 14.724], [1.083, 4.813, 15.744], [1.798, 2.286, 15.633], [6.934, 5.157, 16.019], [6.205, 5.123, 12.21], [0.416, 9.91, 16.552], [7.692, 10.115, 13.903], [0.148, 4.467, 9.575]]}, "run_times": ["melt and quench of 2 cells with the learned potential PET-MAD, 64 runs (164 atoms): 2,105 to 6,146 s each on 4 vCPUs (AMD EPYC, Intel Xeon).", "r²SCAN relaxation, 128 runs (164 atoms): 163 to 2,644 s each on 16 vCPUs (AMD EPYC, Intel Xeon).", "HSE06 single point, 4 runs (164 atoms): 470 to 730 s each on 16 vCPUs (AMD EPYC, Intel Xeon)."]}